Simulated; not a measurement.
{"formula": "Fe5Sn(PO4)6", "space_group": "R3", "property": "magnetic ground state among collinear orders", "method": {"name": "r²SCAN+U (U = 2.5 eV on Fe)", "program": "dft", "known_error": "On oxides and halides with a U in our tests, it told rightly whether a magnet has a net moment or is an antiferromagnet in 158 of 184, missed measured ordered moments by 0.3 μB on average, and gave an order to 10 of 11 that really have none. Its competing phases and elements may have used any of our builds. Put on one zero, their energies agreed within 0.13 meV per atom in nine of ten, but about one magnetic run in fifty ended in another state."}, "notes": ["The moments are spins alone, and a site's is that within a sphere whose radius is about 0.4 of its atom's shortest bond.", "A label such as Fe1 counts that element's sites, in the structure's order.", "The values with spin–orbit coupling rest on a further run, with no atom moved and the spins started along c. All the others leave it out.", "In our tests on oxides, the gap in r²SCAN with a U missed measured ones by 0.5 eV on average, and was about as often too wide as too narrow."], "caution": "Some of these results are doubtful; see the notes after them.", "structure": {"cell": {"a": 8.611, "c": 20.497}, "sites": [["Fe", "3a", 0, 0, 0], ["Fe", "3a", 0, 0, 0.1395], ["Fe", "3a", 0, 0, 0.3479], ["Fe", "3a", 0, 0, 0.4948], ["Fe", "3a", 0, 0, 0.6421], ["Sn", "3a", 0, 0, 0.8535], ["P", "9b", 0.0055, 0.7081, 0.2438], ["P", "9b", 0.0365, 0.366, 0.4128], ["O", "9b", 0.0026, 0.2053, 0.809], ["O", "9b", 0.0104, 0.8273, 0.9212], ["O", "9b", 0.0157, 0.1768, 0.4225], ["O", "9b", 0.0152, 0.8106, 0.3051], ["O", "9b", 0.1391, 0.6746, 0.8494], ["O", "9b", 0.1453, 0.4647, 0.3534], ["O", "9b", 0.1608, 0.4843, 0.7377], ["O", "9b", 0.172, 0.6836, 0.2342]], "relaxed_in": "r²SCAN+U (U = 2.5 eV on Fe)", "starting_structure": "a calculated one from the Materials Project"}, "values": {"magnetic_order": "ferrimagnetic", "kind_of_order_is_decided_in_this_method": true, "net_moment_μB_per_formula_unit": 4.0, "magnetisation_T": 0.11, "site_moments_μB": {"Fe1": 3.53, "Fe2": 4.01, "Fe3": -3.99, "Fe4": 4.12, "Fe5": -3.98, "O4": -0.08, "O5": 0.08, "O6": -0.08, "O7": 0.07}, "with_spin_orbit": {"sizes_of_spin_moments_μB": {"Fe": {"from": 3.52, "to": 4.12}}, "net_spin_moment_μB_per_formula_unit": 4.0}, "without_it_on_the_same_k_points": {"sizes_of_spin_moments_μB": {"Fe": {"from": 3.53, "to": 4.12}}, "net_spin_moment_μB_per_formula_unit": 4.0}, "list_of_orders": [{"order": "the ground state's order (spins opposed in none of the Fe1–Fe2 pairs at 2.86 Å, all of the Fe3–Fe4 pairs at 3.01 Å, all of the Fe4–Fe5 pairs at 3.01 Å, all of the Fe2–Fe3 pairs at 4.27 Å and all of the Fe1–Fe3 pairs at 4.98 Å)", "energy_meV_per_magnetic_atom": -16.9}, {"order": "spins opposed in all of the Fe1–Fe2 pairs at 2.86 Å, all of the Fe3–Fe4 pairs at 3.01 Å, all of the Fe4–Fe5 pairs at 3.01 Å, all of the Fe2–Fe3 pairs at 4.27 Å and none of the Fe1–Fe3 pairs at 4.98 Å", "energy_meV_per_magnetic_atom": -14.2}, {"order": "spins opposed in none of the Fe1–Fe2 pairs at 2.86 Å, none of the Fe3–Fe4 pairs at 3.01 Å, none of the Fe4–Fe5 pairs at 3.01 Å, all of the Fe2–Fe3 pairs at 4.27 Å and none of the Fe1–Fe3 pairs at 4.98 Å", "energy_meV_per_magnetic_atom": -12.9}, {"order": "parallel spins", "energy_meV_per_magnetic_atom": 0}]}, "ground_state": {"method": "r²SCAN+U", "program": "dft", "energy_above_hull_meV_per_atom": 30}, "notes_on_the_results": {"notes": ["By their coarse meshes of k-points, the list's energies can be several meV off.", "Spins are parallel out to 2.86 Å, and opposed in all of the Fe3–Fe4 pairs at 3.01 Å and in all of the Fe4–Fe5 pairs at 3.02 Å.", "This is the lowest state found from 41 collinear starts. The list's distances and energies, per Fe, are from rougher runs with fewer k-points, on the structure relaxed from parallel spins. With the two compared states relaxed and with the full k-points, this state lies 17.1 meV per Fe below parallel spins. The list leaves out further states, from −12.0 up.", "The electrons with a U may settle in several states, and this is the lowest that a search found in this cell. The orbitals with a U have less symmetry than the starting structure, and the atoms were free to follow."]}}